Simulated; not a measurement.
{"formula": "MnAl12", "space_group": "Im-3", "property": "altermagnetism and spin splitting", "method": {"name": "r²SCAN", "program": "dft", "known_error": "Its classing of a given order agreed with a second analysis for all 137 antiferromagnets in our tests, so it is as sure as the calculated order and structure."}, "notes": ["In the calculated order, spins are opposed in all of the Mn–Mn pairs at 6.46 Å and in none at 7.46 Å. The real crystal's pattern can be another.", "The remaining notes are on the crystal's structure and ground state.", "r²SCAN can give a metal moments that are too large, or that the real one lacks, and can choose the wrong order."], "values": {"is_altermagnet": false, "largest_spin_moment_within_a_sphere_μB": 2.09}, "structure": {"cell": {"a": 7.457}, "sites": [["Mn", "2a", 0, 0, 0], ["Al", "24g", 0, 0.1868, 0.3042]], "relaxed_in": "r²SCAN", "starting_structure": "a calculated one from the Materials Project"}, "ground_state": {"method": "r²SCAN", "program": "dft", "energy_above_hull_meV_per_atom": 3, "magnetic_order": "antiferromagnetic"}, "notes_on_the_results": {"notes": ["It isn't an altermagnet, since a translation takes one spin's atoms to the other's, which makes the two spins' bands the same at every k-point. None of the orders that were searched is one."]}}